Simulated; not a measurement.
{"formula": "KPbCoCl5", "space_group": "C2/c", "property": "band gap", "method": {"name": "HSE06, without phonons or spin–orbit coupling, but for the values that name the coupling", "program": "dft", "known_error": "In our tests on 44 magnetic insulators of 3d metals, HSE06 missed the measured gap, mostly an edge of absorption, by 0.7 eV on average, and was usually too wide."}, "notes": ["Excitations within a partly filled d shell can absorb light far below this gap.", "That is with the moments along c, and is only an estimate, since a magnet's band edges may be other states in the two methods.", "Coordinates of k are in the reciprocal axes of the conventional cell.", "The remaining notes are on the crystal's structure and ground state.", "r²SCAN+U+rVV10 can choose the wrong magnetic order, or give one to a crystal that really has none."], "structure": {"cell": {"a": 8.876, "b": 12.108, "c": 9.693, "beta": 112.74}, "sites": [["K", "4e", 0, 0.3602, 0.25], ["Pb", "4a", 0, 0, 0], ["Co", "4e", 0, 0.684, 0.25], ["Cl", "4e", 0, 0.1113, 0.25], ["Cl", "8f", 0.1351, 0.2093, 0.6421], ["Cl", "8f", 0.1639, 0.4272, 0.9408]], "relaxed_in": "r²SCAN+U+rVV10 (U = 2.3 eV on Co)", "starting_structure": "a calculated one from the Alexandria database"}, "values": {"band_gap_eV": 4.03, "gap_type": "direct", "valence_top_at": "zone-boundary point k = (0, 1, 0)", "conduction_bottom_at": "zone-boundary point k = (0, 1, 0)", "least_direct_gap_eV": 4.03, "band_gap_with_spin_orbit_eV": 3.89, "sizes_of_the_largest_moments_within_atomic_spheres_μB": {"Co": 2.61}}, "ground_state": {"method": "r²SCAN+U+rVV10", "program": "dft", "energy_above_hull_meV_per_atom": 69, "band_gap_eV": 3.14, "band_gap_with_spin_orbit_eV": 3.0, "magnetic_order": "antiferromagnetic"}, "notes_on_the_results": {"notes": ["The gap with spin–orbit coupling is HSE06's, less the 0.14 eV that the coupling takes from the gap in r²SCAN+U+rVV10 on this structure."]}, "run_times": {"this_property": ["HSE06 single point with band energies (16 atoms, 18 k-points, bands at 4 k-points, spin-polarised): 2.0 min on 16 vCPUs (Intel Xeon)."]}}